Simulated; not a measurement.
{"formula": "HfPdAu", "space_group": "P4/nmm", "property": "plasma frequency and Fermi velocity", "method": {"name": "r²SCAN", "program": "The DFT code and BoltzTraP2 26.3.1", "known_error": "In our tests on 28 metals, its plasma frequencies missed the measured ones by 13% in the median and were mostly too high, most of all in the magnets Fe and FeSn, at 1.7 and 2.6 times the measured."}, "notes": ["BoltzTraP2 interpolated the bands from 192 irreducible k-points. The sums over the Fermi surface are at 300 K, without spin–orbit coupling. The plasma frequency is Drude's, unscreened. All electrons are taken to have one mean free path λ, which isn't calculated. Correlations that make electrons heavier are left out."], "structure": {"origin_choice": 2, "cell": {"a": 3.491, "c": 8.649}, "sites": [["Hf", "2c", 0.25, 0.25, 0.2388], ["Pd", "2c", 0.25, 0.25, 0.9135], ["Au", "2c", 0.25, 0.25, 0.588]], "relaxed_in": "r²SCAN", "starting_structure": "a calculated one from the Open Quantum Materials Database"}, "values": {"plasma_frequency_eV": 4.19, "rms_fermi_velocity_1e5_m_per_s": 6.12, "resistivity_times_mean_free_path_1e-16_ohm_m2": 17.7, "lowest_plasma_frequency_eV": 3.69, "highest_plasma_frequency_eV": 4.42, "resistivity_times_mean_free_path_along_best_axis_1e-16_ohm_m2": 15.7, "resistivity_times_mean_free_path_along_worst_axis_1e-16_ohm_m2": 23.8}, "ground_state": {"method": "r²SCAN", "program": "dft", "energy_above_hull_meV_per_atom": 19, "magnetic_order": "none"}, "notes_on_the_results": {"notes": ["The plasma frequency is 4.42 eV in the ab plane and 3.69 along c, with a root mean square of 4.19. On their own k-mesh, these sums have 0.32 states per eV and atom at the Fermi level.", "The resistivity times λ is 15.7 × 10⁻¹⁶ Ω m² in the ab plane and 23.8 along c, with a harmonic mean of 17.7.", "The remaining notes are on the crystal's structure and ground state.", "The crystal lies 19 meV per atom above another structure of this formula, one from OQMD in space group I4mm."]}, "run_times": {"this_property": ["r²SCAN single point with band energies, 3 runs (6 atoms, 384 k-points): from 15 s (bands at 84 k-points) to 22 s (bands at 320 k-points) on 4 vCPUs (AMD EPYC), summing to 52 s.", "BoltzTraP2, band interpolation and Boltzmann transport, 2 runs (6 atoms, 2 bands): 5 s (84 irreducible k-points) and 5 s (192 irreducible k-points) on 4 vCPUs (Intel Xeon).", "Together these used 4.1 vCPU-minutes."]}}